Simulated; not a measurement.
{"formula": "Mg2Pd5Au", "space_group": "Pbam", "property": "plasma frequency and Fermi velocity", "method": {"name": "r²SCAN", "program": "The DFT code and BoltzTraP2 26.3.1", "known_error": "In our tests on 28 metals, its plasma frequencies missed the measured ones by 13% in the median and were mostly too high, most of all in the magnets Fe and FeSn, at 1.7 and 2.6 times the measured."}, "notes": ["BoltzTraP2 interpolated the bands from 13959 irreducible k-points. The sums over the Fermi surface are at 300 K, without spin–orbit coupling. The plasma frequency is Drude's, unscreened. All electrons are taken to have one mean free path λ, which isn't calculated. Correlations that make electrons heavier are left out."], "structure": {"cell": {"a": 5.586, "b": 11.175, "c": 3.978}, "sites": [["Mg", "4g", 0.24, 0.128, 0], ["Pd", "2b", 0, 0, 0.5], ["Pd", "4g", 0.247, 0.3746, 0], ["Pd", "4h", 0.0082, 0.75, 0.5], ["Au", "2d", 0, 0.5, 0.5]], "relaxed_in": "r²SCAN", "starting_structure": "a calculated one from the Alexandria database"}, "values": {"plasma_frequency_eV": 4.95, "rms_fermi_velocity_1e5_m_per_s": 4.44, "resistivity_times_mean_free_path_1e-16_ohm_m2": 11.0, "lowest_plasma_frequency_eV": 4.88, "highest_plasma_frequency_eV": 5.06, "resistivity_times_mean_free_path_along_best_axis_1e-16_ohm_m2": 10.2, "resistivity_times_mean_free_path_along_worst_axis_1e-16_ohm_m2": 11.4}, "ground_state": {"method": "r²SCAN", "program": "dft", "energy_above_hull_meV_per_atom": 11, "magnetic_order": "none"}, "notes_on_the_results": {"notes": ["The plasma frequency is 5.06 eV along b, 4.91 along c and 4.88 along a, with a root mean square of 4.95. On their own k-mesh, these sums have 0.74 states per eV and atom at the Fermi level.", "The resistivity times λ is 10.2 × 10⁻¹⁶ Ω m² along c, 11.4 along a and 11.4 along b, with a harmonic mean of 11.0."]}, "run_times": {"this_property": ["r²SCAN single point with band energies, 47 runs (16 atoms, 180 k-points): from 9 s (bands at 64 k-points) to 55 s (bands at 320 k-points) on 16 vCPUs, summing to 26 min.", "BoltzTraP2, band interpolation and Boltzmann transport, 5 runs (16 atoms, 11 bands): from 6 s (64 irreducible k-points) to 46 s (2,580 irreducible k-points) on 4 vCPUs (AMD EPYC), summing to 84 s.", "BoltzTraP2, band interpolation and Boltzmann transport, 2 runs (16 atoms, 11 bands): 2.8 min (6,936 irreducible k-points) and 13 min (13,959 irreducible k-points) on 32 vCPUs.", "Together these used 15 vCPU-hours."]}}